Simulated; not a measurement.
{"formula": "Ni12Pt2Si7", "space_group": "P-6", "property": "band gap", "method": {"name": "HSE06, without phonons or spin–orbit coupling", "program": "dft", "known_error": "In our tests HSE06 closed several narrow gaps, of up to 0.3 eV, and an optical one of 0.75 eV. A zero can also be false where the real crystal has a lower symmetry."}, "structure": {"cell": {"a": 9.887, "c": 2.794}, "sites": [["Ni", "3j", 0.1154, 0.4079, 0], ["Ni", "3j", 0.4085, 0.2422, 0], ["Ni", "3k", 0.0495, 0.7884, 0.5], ["Ni", "3k", 0.5156, 0.1003, 0.5], ["Pt", "1a", 0, 0, 0], ["Pt", "1d", "1/3", "2/3", 0.5], ["Si", "1e", "2/3", "1/3", 0], ["Si", "3j", 0.0874, 0.6235, 0], ["Si", "3k", 0.2448, 0.043, 0.5]], "relaxed_in": "r²SCAN", "starting_structure": "a calculated one from the Alexandria database"}, "values": {"band_gap_eV": 0.0, "band_gap_with_spin_orbit_eV": null}, "ground_state": {"method": "r²SCAN", "program": "dft", "energy_above_hull_meV_per_atom": 57, "band_gap_eV": 0.0, "band_gap_with_spin_orbit_eV": 0.0, "magnetic_order": "none"}, "notes_on_the_results": {"notes": ["HSE06 with spin–orbit coupling wasn't run, since so plain a metal would have no gap with it either."]}, "run_times": {"this_property": ["HSE06 single point with band energies (21 atoms, 90 k-points, bands at 6 k-points): 4.2 min on 16 vCPUs (Intel Xeon)."]}}